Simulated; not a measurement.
{"material": "amorphous Si₅₉Sr₂₄B₁₇ oxynitride with 54% N", "nominal_atomic_percent": {"B": 7.33, "N": 30.71, "O": 26.16, "Si": 25.44, "Sr": 10.35}, "how_its_cells_were_made": "The learned potential PET-MAD-S 1.6 cooled 6 melts of about 102 atoms (starting temperature 3800 to 4400 K) at 100 to 120 K/ps, with its pressure corrected to DFT's, to 45% of their starting temperature, and then to 300 K in a few ps. VASP, in r²SCAN+rVV10 without spin, then relaxed each glass's atoms and volume at 0 K. Springs kept the hot anions from pairing. So fast a quench leaves more disorder than a real glass has, and the composition may really crystallise or unmix.", "caution": "Some of these results are doubtful; see the notes after them.", "cell": "Number 1 of 6. One cell's values scatter about the glass's.", "atoms_in_the_cell": {"B": 7, "N": 31, "O": 26, "Si": 26, "Sr": 10}, "structure": {"method": "A learned potential's quench, last relaxed in r²SCAN+rVV10 by our DFT code.", "cubic_cell_side_angstrom": 10.996, "positions_angstrom": {"B": [[8.94, 0.81, 7.95], [7.04, 6.72, 1.5], [4.53, 6.7, 10.26], [1.12, 6.48, 7.66], [10.73, 5.58, 5.79], [1.35, 2.79, 1.89], [0.82, 2.33, 5.95]], "N": [[4.31, 8.46, 7.54], [0.2, 2.47, 4.81], [0.1, 7.06, 8.48], [7.27, 1.52, 2.5], [4.5, 5.28, 9.74], [0.37, 9.04, 1.19], [2.71, 10.71, 7.76], [10.61, 5.29, 4.35], [9.5, 5.63, 6.61], [8.25, 6.76, 0.94], [4.93, 1.94, 4.1], [9.32, 1.85, 0.57], [9.22, 1.8, 8.77], [1.22, 2.17, 7.21], [7.3, 9.38, 5.32], [1.72, 1.65, 2.63], [2.42, 0.02, 0.26], [7.02, 4.67, 10.43], [0.1, 3.54, 2.1], [4.54, 10.33, 5.53], [6.94, 8.89, 8.26], [4.3, 5.11, 3.86], [8.51, 6.72, 9.23], [5.84, 6.69, 2.04], [8.83, 10.8, 7.09], [2.47, 2.85, 0.86], [4.06, 1.85, 6.71], [1.05, 5.92, 6.36], [5.63, 7.6, 9.9], [2.95, 1.62, 9.32], [10.66, 10.72, 10.09]], "O": [[6.51, 3.95, 3.33], [9.12, 8.22, 6.99], [5.78, 10.35, 3.21], [6.36, 5.9, 7.93], [3.28, 7.4, 2.82], [5.29, 7.83, 4.4], [9.98, 8.38, 3.49], [2.44, 0.74, 5.05], [0.46, 10.41, 3.72], [8.97, 3.0, 4.0], [1.93, 4.19, 9.52], [2.4, 6.4, 8.37], [3.63, 4.33, 7.42], [7.45, 10.72, 0.42], [5.66, 3.86, 5.84], [1.85, 9.3, 9.77], [0.37, 2.42, 10.2], [9.79, 4.68, 10.75], [4.65, 1.24, 1.53], [3.02, 10.65, 2.73], [2.21, 8.74, 5.9], [8.47, 4.0, 1.77], [4.54, 10.13, 9.74], [3.51, 7.08, 0.03], [5.82, 3.29, 8.37], [9.33, 10.7, 2.28]], "Si": [[5.65, 0.96, 2.83], [6.91, 7.21, 8.79], [9.56, 6.82, 7.8], [2.95, 1.08, 1.51], [4.65, 6.68, 3.26], [5.23, 8.94, 8.8], [1.99, 2.67, 10.24], [9.79, 3.48, 0.96], [7.89, 9.38, 6.88], [7.8, 3.1, 2.91], [2.66, 1.42, 7.65], [8.37, 5.63, 10.64], [8.3, 0.67, 1.33], [5.19, 3.75, 4.29], [10.12, 1.3, 10.13], [4.84, 3.25, 7.09], [5.75, 9.44, 4.68], [2.99, 10.76, 9.56], [4.08, 0.96, 5.26], [10.56, 3.71, 3.85], [0.97, 10.09, 10.98], [3.41, 9.54, 6.66], [6.06, 4.73, 9.11], [10.53, 9.56, 2.56], [3.12, 5.02, 8.8], [1.82, 0.31, 3.62]], "Sr": [[0.39, 9.58, 7.68], [4.32, 9.09, 1.23], [8.78, 8.99, 10.68], [1.21, 7.36, 4.07], [4.91, 4.2, 1.09], [3.74, 6.51, 6.17], [1.19, 6.95, 10.76], [8.43, 6.89, 4.51], [10.56, 3.86, 8.2], [9.16, 0.55, 4.66]]}}, "density": {"method": "The volume that VASP's r²SCAN+rVV10 gave after the learned potential's quench.", "known_error": "It was 4% from the measured density (root mean square) in 45 oxide glasses and dense films.", "g_per_cm3": 3.16}, "thermal_conductivity": {"method": "Calculated by the harmonic theory of Allen and Feldman, in r²SCAN+rVV10 without spin, by our plane-wave PAW DFT code. That relaxed the cell's atoms again at its volume, to 0.003 eV/Å, and found its force constants by perturbation theory, at 500 eV and Γ. They were interpolated to 4×4×4 wavevectors, with the long-ranged forces of the Born charges. A mode's diffusivity sums its couplings to the others by the heat flux, and we gave that sum's delta function a Gaussian's standard deviation of 1.5 meV, which is four spacings of the lower half of the modes. The modes have Bose–Einstein statistics, and the structure is frozen at every temperature. Anharmonicity, the long free paths of sound waves, any electrons' heat and a film's interfaces are left out.", "known_error": "It usually reads low, and it failed its check on films. For about 55 bulk oxide glasses at room temperature, it gave a median 0.8 of the measured value, and 0.65 to 1.1 for eight in ten. About a quarter of those were measured as diffusivities, which we multiplied by our own heat capacities. For 19 oxide and nitride films the median was 0.8 too, but that range was 0.5 to 1.6, and it predicted the changes between one laboratory's films no better than assuming none. In–Zn and In–Ga–Zn oxides read 0.45 to 0.75, and no oxide of Hf or Zr could be checked. Other temperatures are nearly unchecked, and the cold values can be much lower still, as Si₃N₄'s was at 100 K.", "at_300_k_w_per_m_k": 0.732, "along_x_y_and_z_at_300_k_w_per_m_k": [0.75, 0.681, 0.766], "by_temperature_w_per_m_k": {"100 K": 0.333, "150 K": 0.481, "200 K": 0.59, "250 K": 0.671, "300 K": 0.732, "400 K": 0.815, "500 K": 0.866, "600 K": 0.899}}, "dielectric_response": {"method": "Perturbation theory in r²SCAN+rVV10 by our DFT code, on a shifted 2×2×2 mesh, with the ions' part from the harmonic modes at Γ. One soft mode can dominate that part in a cell.", "known_error": "These weren't themselves checked against measurements. In 356 oxide cells both constants were a median 2% above those of a method in VASP, whose static constant erred by about 25% against measured oxides. That one was 1.6 to 1.8 times too high for five of nine films with much La or Zr, and only 0.4 to 0.6 of the four highest measured constants, those of Nb₂O₅, SrTa₂O₆, LaLuO₃ and a bismuth borate.", "electronic_dielectric_constant": 3.2, "static_dielectric_constant": 8.23, "mean_born_charges_e": {"B": 1.69, "N": -2.21, "O": -1.93, "Si": 3.16, "Sr": 2.46}}, "notes_on_the_results": {"caution": ["In this cell, as last relaxed in r²SCAN+rVV10 by our DFT code, boron has only two neighbours within 2 Å at 3 of 7 sites. The learned potential's fast quench often leaves such atoms, which a real glass needn't have. In r²SCAN+rVV10, cells with them typically have a harmonic mode at 1,800 to 2,100 cm⁻¹, which cells without them lack."]}, "run_times": ["r²SCAN+rVV10 relaxation, perturbation theory with a field and Allen–Feldman sums in our DFT code (100 atoms): 450 s on 16 vCPUs (AMD EPYC)."]}